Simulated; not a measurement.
{"formula": "Zr2Mo3Mn", "space_group": "R-3m", "property": "relaxed structure and formation energy", "method": {"name": "r²SCAN", "program": "dft", "known_error": "On magnetic metals in our tests, it missed measured formation enthalpies by 0.08 eV per atom and volumes by 2% on average. Its competing phases and elements may have used any of our builds. Put on one zero, their energies agreed within 0.13 meV per atom in nine of ten, but about one magnetic run in fifty ended in another state."}, "notes": ["A learned potential took the relaxation's first steps, and DFT finished it. No distortion of lower symmetry was looked for, except any that an order of spins or orbitals brings, so the crystal may be unstable against one.", "The hull is built from a list of measured and predicted phases of these elements, in the same method. Most of those were relaxed by a learned potential and then loosely by DFT, which in a few left the potential's cell as it was.", "In our tests the cohesive energies of 22 transition metals missed by 0.4 eV per atom on average, and a compound carries its elements' errors in proportion.", "The states at the Fermi level are averaged over about 0.1 eV.", "The formation energy is relative to ω-Zr (lower in r²SCAN than its usual form), bcc Mo and antiferromagnetic δ-Mn (lower in r²SCAN than its usual form).", "Our list of phases has no other structure of this formula, so none was compared.", "r²SCAN can give a metal moments that are too large, or that the real one lacks, and can choose the wrong order."], "values": {"formation_energy_eV_per_atom": -0.115, "energy_above_hull_meV_per_atom": 25, "cohesive_energy_eV_per_atom": 5.36, "band_gap_eV": 0.0, "states_at_fermi_level_per_eV_per_atom": 0.7, "unenhanced_sommerfeld_coefficient_mJ_per_K2_per_mol_of_atoms": 1.64, "density_g_per_cm3": 8.2, "volume_Å3_per_atom": 17.72, "magnetic_order": "antiferromagnetic", "kind_of_order_is_decided_in_this_method": true, "net_moment_μB_per_formula_unit": 0.0, "dimensions_of_bonding": 3, "is_polar": false, "nearest_neighbours_Å": {"Mo–Mo": 2.63, "Mo–Mn": 2.69, "Zr–Mn": 3.09}, "neighbours": {"Zr": "3 Mn at 3.09 Å, 9 Mo (6 at 3.11 and 3 at 3.16 Å) and 4 Zr (3 at 3.23 and 1 at 3.33 Å)", "Mo": "4 Mo at 2.63 Å, 2 Mn at 2.69 Å and 6 Zr (4 at 3.11 and 2 at 3.16 Å) [icosahedron]", "Mn": "6 Mo at 2.69 Å and 6 Zr at 3.09 Å [icosahedron]"}, "lowest_mixture_of_other_formulas": [{"formula": "ZrMo2", "space_group": "Fd-3m", "share_of_atoms": 0.75, "formation_energy_eV_per_atom": -0.13, "structure_is_from": "the Materials Project"}, {"formula": "ZrMn2", "space_group": "P6_3/mmc", "share_of_atoms": 0.25, "formation_energy_eV_per_atom": -0.171, "structure_is_from": "the Materials Project"}], "energy_above_that_mixture_meV_per_atom": 25}, "structure": {"cell": {"a": 5.256, "c": 13.33}, "sites": [["Zr", "6c", 0, 0, 0.375], ["Mo", "9d", 0.5, 0, 0.5], ["Mn", "3a", 0, 0, 0]], "relaxed_in": "r²SCAN", "before_relaxation": {"source": "a calculated one from the Alexandria database", "space_group": "R-3m", "cell": {"a": 5.329, "c": 12.792}, "sites": [["Zr", "6c", 0, 0, 0.3739], ["Mo", "9d", 0.5, 0, 0.5], ["Mn", "3a", 0, 0, 0]]}}, "run_times": {"relaxation_and_ground_state": ["The learned potential PET-OMat, first guess at the structure, which DFT may not use (6 atoms): 9 s on 4 vCPUs (AMD EPYC).", "r²SCAN single point, 6 runs (spin-polarised): from 8 s (6 atoms, 108 k-points) to 21 s (6 atoms, 1,024 k-points) on 4 vCPUs (AMD EPYC), summing to 78 s.", "r²SCAN single point, 3 runs (12 atoms, spin-polarised): from 13 s (216 k-points, light settings) to 19 s (500 k-points) on 16 vCPUs (AMD EPYC), summing to 45 s.", "r²SCAN relaxation, 2 runs (spin-polarised): 13 s (6 atoms, 7×7×7 k-mesh, 6 steps) and 16 s (12 atoms, 196 k-points, 5 steps) on 16 vCPUs (AMD EPYC).", "r²SCAN single point with band energies (12 atoms, 500 k-points, bands at 150 k-points, spin-polarised): 15 s on 16 vCPUs (AMD EPYC).", "Together these used 30 vCPU-minutes."]}}